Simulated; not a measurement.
{"formula": "Sc2HfRh", "space_group": "Cmcm", "property": "orbital make-up of the electronic states", "method": {"name": "r²SCAN, with Löwdin's projections of the states", "program": "our DFT code", "known_error": "In our tests on 61 crystals, our DFT code and VASP agreed within 0.05 eV on a centre and 1 point on a share nine times in ten, but another choice of orbitals often changes a share by 10 to 60% of itself, and typically moves a centre by 0.1 eV, or by 0.3 for an early metal's d and 0.7 for a metal's p."}, "notes": ["Our DFT code projects the states on free atoms' orbitals, made orthogonal by Löwdin's method, and our own script averages over energy, so counts and shares are approximate.", "A shell's centre is the mean energy of the middle 80% of its filled states, over all its element's atoms, and its marks are the means around their 10% and 90% points. Its count includes its share of the bonds, so a formally empty shell has one too.", "Energies are from the Fermi level, and states are counted down to −12 eV, or −17 for Sc 3d and Hf 5d. A shell may have gaps between its marks, so its centre is a mean and needn't be a level. Weight in a distant band can pull a mark far out, and the centre too.", "Densities of states are of both spins, and are converged to about 5%, except beside narrow peaks and in dips. Those at the Fermi level are averaged over about 0.1 eV, so beside a steep edge they take in its tail.", "The rest of the states lies in shells that aren't named, such as most elements' outer s, or in no orbital, as between the atoms. Most metals' empty p shells aren't projected on, so their neighbours' counts and shares take in part of that weight.", "The d shell of Sc is wide enough to take in part of the neighbours' states, so its weight in the filled states and at the Fermi level can be too high.", "These states are calculated without spin–orbit coupling, which would split Hf 5d."], "values": {"filled_shells": {"Sc 3d": {"electrons_per_atom": 1.8, "centre_eV": -1.6, "lower_mark_eV": -3.6, "upper_mark_eV": -0.2}, "Hf 5d": {"electrons_per_atom": 3.0, "centre_eV": -1.67, "lower_mark_eV": -3.7, "upper_mark_eV": -0.3}, "Rh 4d": {"electrons_per_atom": 8.4, "centre_eV": -3.12, "lower_mark_eV": -3.9, "upper_mark_eV": -1.9}}, "states_at_the_fermi_level_per_eV_per_atom": 0.88, "mean_states_per_eV_per_atom_in_ranges_from_the_fermi_level": {"−1.5 to 0 eV": 0.81, "−0.3 to 0 eV": 0.9, "0 to 0.3 eV": 0.99, "0 to 1.5 eV": 1.1}, "shares_at_the_fermi_level_percent": {"Sc 3d": 45, "Hf 5d": 26, "Rh 4d": 8, "the rest": 21}, "states_at_the_fermi_level_per_eV_per_atom_of_its_element": {"Sc 3d": 0.8, "Hf 5d": 0.93, "Rh 4d": 0.27}}, "structure": {"cell": {"a": 3.353, "b": 11.159, "c": 8.887}, "sites": [["Sc", "8f", 0, 0.1325, 0.0646], ["Hf", "4c", 0, 0.4346, 0.25], ["Rh", "4c", 0, 0.7509, 0.25]], "relaxed_in": "r²SCAN", "starting_structure": "a calculated one from the Alexandria database"}, "ground_state": {"method": "r²SCAN", "program": "our DFT code", "energy_above_hull_meV_per_atom": 73, "magnetic_order": "none"}, "notes_on_the_results": {"notes": ["Within 1.5 eV of the Fermi level the density of states, per eV and atom and averaged over about 0.1 eV, is highest (1.58) at the upper end of that range. Within 1.5 eV of the Fermi level it is lowest (0.50) at −1.20 eV."]}, "run_times": {"this_property": ["Our DFT code, r²SCAN single point with density of states (8 atoms, 484 k-points, 3,200-point k-mesh for the density of states): 37 s on 16 vCPUs (AMD EPYC)."]}}